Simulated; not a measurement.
{"formula": "MgSiO3", "space_group": "R-3", "property": "the elastic constants, and the bulk, shear and Young's moduli", "method": {"name": "small strains, starting from the crystal as relaxed in RPBE", "program": "our DFT code", "run_in": "RPBE", "as_run": ["Our DFT code strained the relaxed crystal, in RPBE."], "in_general": "The cell is strained slightly along each independent direction, its atoms are relaxed, and the elastic constants are read from the stresses, in the ground state's own method and magnetic order. The moduli are Hill's means for a dense polycrystal at 0 K. They say how a perfect crystal gives at first, and nothing of when it yields or breaks. Our DFT code, VASP or ABINIT gives the forces and stresses, and our own scripts fit the constants to them. Outside our DFT code they also relax the atoms, and they correct VASP's stress for its cutoff."}, "notes": ["Our DFT code strained the relaxed crystal, in RPBE."], "values": {"bulk_modulus_in_GPa": 176, "shear_modulus_in_GPa": 110, "Young's_modulus_in_GPa": 273}, "structure": {"cell": {"a": 4.818, "c": 13.869}, "sites": [["Mg", "6c", 0, 0, 0.1385], ["Si", "6c", 0, 0, 0.3416], ["O", "18f", 0.0111, 0.3819, 0.9268]], "relaxed_in": "RPBE", "starting_structure": "a calculated one from the Materials Project"}, "notes_on_the_results": {"notes": ["Elastic constants in GPa (atoms relaxed under strains of about 1%, x along a and y in the plane of a and b): C₁₁ = 397, C₁₂ = 132, C₁₃ = 59.3, C₃₃ = 316, C₄₄ = 83.6, C₁₄ = 17.5, C₁₅ = 22.1.", "A polycrystal, by Hill's mean: bulk modulus 176 GPa, shear modulus 110 GPa, Young's modulus 273 GPa, Poisson's ratio 0.24."]}, "run_times": {"this_calculation": ["Our DFT code, RPBE relaxation in a fixed cell for the elastic constants, 4 runs (10 atoms, 6×6×6 k-mesh, 5 steps): 6 to 12 s each on 16 vCPUs, summing to 30 s."]}}